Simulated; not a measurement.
{"series": "Selective deposition: TiBr₄ [titanium tetrabromide], with no inhibitor, on two surfaces. The first is each member in turn, and the second is amorphous SiO₂ with 4.1 OH per nm²", "what_changes": "the first surface", "about": "These values are gathered from the members' own records, and the series may have further members that aren't given here. A pair of members is compared in the methods that have both. The methods disagree on it if two put it in opposite orders, each by more than any stated margin, and it's otherwise too close to tell if one is within that margin. Signs are counted likewise. A percentage is null where the mean size is within the margin. Agreement between methods doesn't show that they're right.", "quantities": [{"quantity": "log₁₀ of the precursor's uptake on the first surface over that on the second, at 250 °C", "methods_and_checks": ["Plane-wave PAW DFT, on periodic slabs. Learned potentials quenched any glass and proposed the poses and paths, and r²SCAN+rVV10 refined the lowest, so it gives the structures, bond lengths and charges. The other functionals' energies are single points on those structures, with hybrids only where the slab has a gap. A lower pose or path may exist, and only a few sorts of first reaction were searched. Rates are by transition-state theory, with the precursor at 10 Pa, and some vibrations only estimated. They can't exceed the collisions, so methods that reach that limit agree whatever their barriers. The precursor's uptake is how often an empty site gains it for at least a second. Where the bound molecule stays that long, every collision is assumed to count, less any that a calculated saddle before that state turns back. Otherwise it's the collisions times the chance of its likeliest reaction that leaves its central atom there. It has a range where a product can fall back or carry that atom off, or where the whole molecule, if it ignored its neighbours, would fill most sites but leaves within a second, as the further step that uses that state up takes a second or no time. Where r²SCAN+rVV10 has a by-product leave within that second, its calculated exit is the further step, and gives no range. A method that gives a member such a range has no value for it, so the tallies leave it out, and can overstate the agreement. An H that splits off on a metal is assumed not to return. rev-vdW-DF2 and optB88-vdW are close kin, so their agreement shows little. A star marks what is bound to the surface, and ·H a molecule or ligand that has taken up a hydrogen. This method's transition states missed our check against measurements: r²SCAN+rVV10 put 18 of 19, mostly of small molecules on silicon and metals, lower against the gas than experiments do, and was off by 0.38 eV on average (76% of their mean size, or 3.7 decades in a rate at 250 °C), and rev-vdW-DF2 by 0.30 eV (59%). A second check judged r²SCAN+rVV10's mean errors by pass marks that we fixed beforehand. Its measurements are mostly of small molecules, and its desorptions mostly of weakly bound ones, near 200 K. The 55 free-energy barriers to desorption from metals were 22% off, mostly too high, which passes, but is no better than guessing one value for all (rev-vdW-DF2 was 30% off, mostly too low, and misses). Without Au and Ag r²SCAN+rVV10's error is 32%, which would miss. The 31 on bare oxides and graphite were 18% off, which passes (rev-vdW-DF2 was 29% off, and misses). The 20 prefactors of desorption were 1.5 decades off, mostly too high, which only just passes, but is no better than guessing one value for all. The 16 free-energy barriers to a first reaction on metals were 26% off, mostly too low, which misses (rev-vdW-DF2 was 26% off, mostly too low, and misses). The 14 free-energy barriers to a layer's decomposition on metals were 51% off, mostly too high, which misses, and is no better than guessing one value for all (rev-vdW-DF2 was 50% off, and misses). The worst was four times too high, in a perfect layer that left its fragments no free site, and 3 more layers gave no value. The 10 chances that a precursor reacts at a collision were 4.2 decades off, too high in 8, which misses, and is no better than guessing one value for all (rev-vdW-DF2 was 4.0 decades off, too high in 8, and misses). About half of those references are our estimates from the dose that saturates a face, whereas the calculation is for its best site. The 12 chances that H₂ or CH₄ reacts at a collision with a metal were 1.6 decades off, too high in 12, which passes (rev-vdW-DF2 was 1.0 decades off, too high in 10, and passes). The 43 full layers' densities were 27% off, which misses. On metals the outcome was right for 42 of 43 molecules that react on heating, and 18 of 27 that leave whole, which misses. Another 5 of its slowest cases hadn't ended. No rate was checked for a precursor of Mo, Ru or Hf, on a native oxide, or for any precursor on a layer. Such calculations failed our test of whether they predict a measured selectivity. A kinetic rule, which we fixed beforehand, turned their energies into a call of growth on one surface, on the other, or with no selectivity. It was right for 22 of 50 published cases (44%), where always saying “no selectivity” is right for 25. Of the 25 selective cases it got 6 and had 3 backwards, and it called 9 of the other 25 selective. Where all the functionals agreed it was right for 19 of 38. On 24 further cases it got 11, as does that same guess. This tests the slabs, the energies and that rule together, and says nothing of any one energy's accuracy. The simpler comparisons of rates that are given here weren't tested themselves, and neither they nor the methods' agreement should be read as a forecast of whether or where a film grows. Each surface is one small, ideal patch, which is taken to stay as it is. A rate is that of the most reactive site that was found, however scarce, so a face with few such sites can seem as reactive as one with many. Steps, grain boundaries, dirt, later reactions, the precursor's decomposition in the gas and the growth of nuclei are left out, so a ratio of first steps' rates isn't a film's selectivity."], "members": [{"member": "Si(100)-(2×1), with one H on each dimer atom", "note": "By r²SCAN+rVV10, on H-terminated Si the precursor is taken up by reacting (Si–H* + TiBr₄ → Si–TiBr₃* + HBr), at under 10^-10 s⁻¹, or at about 10^-8 s⁻¹ if the product of another path (Si–H* + TiBr₄ → Si–Br* + TiHBr₃), which can fall back or desorb, is used up at once. On SiO₂ the precursor is taken up by reacting (O–H* + TiBr₄ → O–TiBr₃* + HBr), at about 10^1 s⁻¹. On SiO₂ part of that reaction's way has no calculated top, so the rate may be too high. On SiO₂ that reaction may have an easier way than the one that is given, so the rate may be too low. Its calculated uptake is at least tenfold faster on SiO₂ by all 4 methods. Its reaction on SiO₂ has these doubts. One of its bonds parts where no saddle was located, so its saddle is that of another stage. A path with a saddle 0.15 eV lower was passed over, for its poorer product or its other stages. Our H-terminated Si(100) is taken to keep all its H, but a dimer's loss of H₂ costs only 2.2 eV on average in r²SCAN+rVV10. So a hot face has some bare dimers, whose reactions are left out, and can outweigh those that are given."}, {"member": "bare Cu(111)", "note": "By r²SCAN+rVV10, on Cu(111) the precursor binds by 2.0 eV and stays, and is assumed to be taken up at every collision, which is an upper limit, as any barrier on its way in is left out. On SiO₂ the precursor is taken up by reacting (O–H* + TiBr₄ → O–TiBr₃* + HBr), at about 10^1 s⁻¹. On SiO₂ part of that reaction's way has no calculated top, so the rate may be too high. On SiO₂ that reaction may have an easier way than the one that is given, so the rate may be too low. Its calculated uptake is at least tenfold faster on Cu(111) by r²SCAN+rVV10, but left undecided between the two by rev-vdW-DF2 and optB88-vdW. It's over 1 s⁻¹ on both by r²SCAN+rVV10 and optB88-vdW. Its reaction on SiO₂ has these doubts. One of its bonds parts where no saddle was located, so its saddle is that of another stage. A path with a saddle 0.15 eV lower was passed over, for its poorer product or its other stages.", "r²SCAN+rVV10": 2.7}, {"member": "bare Ru(0001)", "note": "By r²SCAN+rVV10, on Ru(0001) the precursor binds by 4.5 eV and stays, and is assumed to be taken up at every collision, which is an upper limit, as any barrier on its way in is left out. On Ru(0001) its bound state already has a bond far longer than in the gas, and so is partly reacted. On SiO₂ the precursor is taken up by reacting (O–H* + TiBr₄ → O–TiBr₃* + HBr), at about 10^1 s⁻¹. On SiO₂ part of that reaction's way has no calculated top, so the rate may be too high. On SiO₂ that reaction may have an easier way than the one that is given, so the rate may be too low. Its calculated uptake is at least tenfold faster on Ru(0001) by all 3 methods. It's over 1 s⁻¹ on both by all 3 methods. Its binding on Ru(0001) has these doubts. The bound molecule has a bond far longer than in the gas (Ti–Br, by 23%), so it's only loosely called whole. Its reaction on SiO₂ has these doubts. One of its bonds parts where no saddle was located, so its saddle is that of another stage. A path with a saddle 0.15 eV lower was passed over, for its poorer product or its other stages.", "r²SCAN+rVV10": 2.7, "rev-vdW-DF2": 4.0, "optB88-vdW": 2.7}, {"member": "bare TiN(100)", "note": "By r²SCAN+rVV10, on TiN(100) the precursor binds by 4.3 eV and stays, and is assumed to be taken up at every collision, which is an upper limit, as any barrier on its way in is left out. On SiO₂ the precursor is taken up by reacting (O–H* + TiBr₄ → O–TiBr₃* + HBr), at about 10^1 s⁻¹. On SiO₂ part of that reaction's way has no calculated top, so the rate may be too high. On SiO₂ that reaction may have an easier way than the one that is given, so the rate may be too low. Its calculated uptake is at least tenfold faster on TiN(100) by all 3 methods. It's over 1 s⁻¹ on both by all 3 methods. Its reaction on SiO₂ has these doubts. One of its bonds parts where no saddle was located, so its saddle is that of another stage. A path with a saddle 0.15 eV lower was passed over, for its poorer product or its other stages.", "r²SCAN+rVV10": 2.7, "rev-vdW-DF2": 4.0, "optB88-vdW": 2.7}], "agreement": {"margin": 1.0, "all methods": {"on_each_member's_sign": {"agree": 2, "disagree": 0}, "on_each_pair's_order": {"agree": 0, "disagree": 0, "too_close_to_tell": 1}}, "rev-vdW-DF2 against r²SCAN+rVV10": {"on_each_member's_sign": {"agree": 2, "disagree": 0}, "on_each_pair's_order": {"agree": 0, "disagree": 0, "too_close_to_tell": 1}, "mean_difference": 1.3, "mean_absolute_difference_as_percent_of_the_mean_size": 48.1, "mean_absolute_difference_in_changes_between_members_as_percent_of_their_mean_size": null}, "optB88-vdW against r²SCAN+rVV10": {"on_each_member's_sign": {"agree": 2, "disagree": 0}, "on_each_pair's_order": {"agree": 0, "disagree": 0, "too_close_to_tell": 1}, "mean_difference": 0.0, "mean_absolute_difference_as_percent_of_the_mean_size": 0.0, "mean_absolute_difference_in_changes_between_members_as_percent_of_their_mean_size": null}}}, {"quantity": "the precursor's binding energy on the first clean surface less that on the second, in eV, which is negative where the first binds it more strongly", "methods_and_checks": ["Plane-wave PAW DFT, on periodic slabs. Learned potentials quenched any glass and proposed the poses and paths, and r²SCAN+rVV10 refined the lowest, so it gives the structures, bond lengths and charges. The other functionals' energies are single points on those structures, with hybrids only where the slab has a gap. A lower pose or path may exist, and only a few sorts of first reaction were searched. This method's transition states missed our check against measurements: r²SCAN+rVV10 put 18 of 19, mostly of small molecules on silicon and metals, lower against the gas than experiments do, and was off by 0.38 eV on average (76% of their mean size, or 3.7 decades in a rate at 250 °C), and rev-vdW-DF2 by 0.30 eV (59%). A second check judged r²SCAN+rVV10's mean errors by pass marks that we fixed beforehand. Its measurements are mostly of small molecules, and its desorptions mostly of weakly bound ones, near 200 K. The 55 free-energy barriers to desorption from metals were 22% off, mostly too high, which passes, but is no better than guessing one value for all (rev-vdW-DF2 was 30% off, mostly too low, and misses). Without Au and Ag r²SCAN+rVV10's error is 32%, which would miss. The 31 on bare oxides and graphite were 18% off, which passes (rev-vdW-DF2 was 29% off, and misses). The 20 prefactors of desorption were 1.5 decades off, mostly too high, which only just passes, but is no better than guessing one value for all. The 16 free-energy barriers to a first reaction on metals were 26% off, mostly too low, which misses (rev-vdW-DF2 was 26% off, mostly too low, and misses). The 14 free-energy barriers to a layer's decomposition on metals were 51% off, mostly too high, which misses, and is no better than guessing one value for all (rev-vdW-DF2 was 50% off, and misses). The worst was four times too high, in a perfect layer that left its fragments no free site, and 3 more layers gave no value. The 10 chances that a precursor reacts at a collision were 4.2 decades off, too high in 8, which misses, and is no better than guessing one value for all (rev-vdW-DF2 was 4.0 decades off, too high in 8, and misses). About half of those references are our estimates from the dose that saturates a face, whereas the calculation is for its best site. The 12 chances that H₂ or CH₄ reacts at a collision with a metal were 1.6 decades off, too high in 12, which passes (rev-vdW-DF2 was 1.0 decades off, too high in 10, and passes). The 43 full layers' densities were 27% off, which misses. On metals the outcome was right for 42 of 43 molecules that react on heating, and 18 of 27 that leave whole, which misses. Another 5 of its slowest cases hadn't ended. No rate was checked for a precursor of Mo, Ru or Hf, on a native oxide, or for any precursor on a layer. These are calculated steps on ideal slabs, and no forecast of whether or where a film grows, even where the methods agree. A rule that we built on such steps called 22 of 50 published cases of selective deposition rightly (44%), where always saying “no selectivity” gets 25."], "members": [{"member": "Si(100)-(2×1), with one H on each dimer atom", "note": "Our H-terminated Si(100) is taken to keep all its H, but a dimer's loss of H₂ costs only 2.2 eV on average in r²SCAN+rVV10. So a hot face has some bare dimers, whose reactions are left out, and can outweigh those that are given.", "r²SCAN+rVV10": 0.37, "rev-vdW-DF2": 0.21, "optB88-vdW": 0.24, "HSE06-D3(BJ)": 0.22}, {"member": "bare Cu(111)", "r²SCAN+rVV10": -1.21, "rev-vdW-DF2": -0.73, "optB88-vdW": -0.57}, {"member": "bare Ru(0001)", "note": "Its binding on Ru(0001) has these doubts. The bound molecule has a bond far longer than in the gas (Ti–Br, by 23%), so it's only loosely called whole.", "r²SCAN+rVV10": -3.7, "rev-vdW-DF2": -3.22, "optB88-vdW": -2.88}, {"member": "bare TiN(100)", "r²SCAN+rVV10": -3.59, "rev-vdW-DF2": -3.2, "optB88-vdW": -3.19}], "agreement": {"margin": 0.05, "all methods": {"on_each_member's_sign": {"agree": 4, "disagree": 0}, "on_each_pair's_order": {"agree": 5, "disagree": 1}}, "rev-vdW-DF2 against r²SCAN+rVV10": {"on_each_member's_sign": {"agree": 4, "disagree": 0}, "on_each_pair's_order": {"agree": 5, "disagree": 0, "too_close_to_tell": 1}, "mean_difference": 0.297, "mean_absolute_difference_as_percent_of_the_mean_size": 17.0, "mean_absolute_difference_in_changes_between_members_as_percent_of_their_mean_size": 13.8}, "optB88-vdW against r²SCAN+rVV10": {"on_each_member's_sign": {"agree": 4, "disagree": 0}, "on_each_pair's_order": {"agree": 5, "disagree": 1}, "mean_difference": 0.433, "mean_absolute_difference_as_percent_of_the_mean_size": 22.4, "mean_absolute_difference_in_changes_between_members_as_percent_of_their_mean_size": 21.2}}}]}